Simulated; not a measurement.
{"formula": "Na3Mg2UTe6", "space_group": "C2/m", "property": "effective masses", "method": {"name": "r²SCAN+rVV10 without spin–orbit coupling or phonons, as the bare bands' conductivity masses, averaged over each edge's carriers at 300 K", "program": "The DFT code and BoltzTraP2 26.3.1"}, "notes": ["A carrier's mass is the harmonic mean over directions.", "The distance to the next band is the least at one k-point, among the states within 0.1 eV of the edge.", "The masses are averaged over magnetic domains.", "The moments are held in their order, which a real crystal may have lost at 300 K. Another order, even of nearly the same energy, can halve or double a heavy mass.", "In reality an actinide's 5f bands are much changed by spin–orbit coupling and by correlation, which are left out, so the figures for any edge that is made of them are only a rough guide.", "The remaining notes are on the crystal's structure and ground state.", "A partly filled 5f shell has several states in r²SCAN, and a calculation can end in one that is up to 0.1 eV per atom above the lowest, with another gap and another ranking of the magnetic orders.", "The ground state's moments on uranium are the spins alone, without the orbital moments that spin–orbit coupling brings. The real moments on uranium, and their order, may be quite different, or they may vanish.", "With moments on an open 5f shell, the gap in r²SCAN+rVV10 was typically one to two thirds of HSE06's in our tests, both without spin–orbit coupling, which may narrow them.", "r²SCAN+rVV10 can choose the wrong magnetic order, or give one to a crystal that really has none."], "caution": "Some of these results are doubtful; see the notes after them.", "structure": {"cell": {"a": 7.417, "b": 12.836, "c": 7.817, "beta": 108.43}, "sites": [["Na", "2a", 0, 0, 0], ["Na", "4g", 0, 0.3355, 0], ["Mg", "4h", 0, 0.1671, 0.5], ["U", "2d", 0, 0.5, 0.5], ["Te", "4i", 0.2402, 0, 0.7257], ["Te", "8j", 0.243, 0.3326, 0.7277]], "relaxed_in": "r²SCAN+rVV10", "starting_structure": "a calculated one from the Alexandria database"}, "values": {"electron_mass_mₑ": 4.7, "electron_masses_by_direction_mₑ": {"along b": 3.5, "at 6° from a": 5.0, "at 6° from the normal to the ab plane": 6.8}, "electron_density_of_states_mass_mₑ": 6.6, "effective_density_of_conduction_states_at_300_K_per_cm3": 4.2e+20, "distance_to_the_next_conduction_band_of_its_spin_eV": 0.0, "hole_mass_mₑ": 0.95, "hole_masses_by_direction_mₑ": {"along b": 0.6, "at 9° from a": 0.87, "at 9° from the normal to the ab plane": 2.8}, "hole_density_of_states_mass_mₑ": 2.0, "effective_density_of_valence_states_at_300_K_per_cm3": 7.3e+19, "distance_to_the_next_valence_band_of_its_spin_eV": 0.07}, "ground_state": {"method": "r²SCAN+rVV10", "program": "dft", "energy_above_hull_meV_per_atom": 11, "magnetic_order": "antiferromagnetic"}, "notes_on_the_results": {"notes": ["The magnetic cell is twice as large as the crystal's primitive cell. That folds the bands, so the next band can be the same one, brought from another wavevector."], "on_the_method": {"known_error": "We have no test on magnets or on bands as narrow as its electrons', whose masses depend strongly on the functional, and whose real carriers often hop as small polarons."}}, "run_times": {"this_property": ["r²SCAN+rVV10 single point with band energies, 7 runs (24 atoms, 90 k-points, spin-polarised): from 86 s (bands at 46 k-points) to 7.1 min (bands at 320 k-points) on 16 vCPUs (Intel Xeon), summing to 24 min.", "BoltzTraP2, band interpolation and Boltzmann transport (24 atoms, 22 bands, 586 irreducible k-points): 30 s on 4 vCPUs (Intel Xeon).", "Together these used 6.4 vCPU-hours."]}}